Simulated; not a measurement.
{"formula": "Te", "space_group": "Pm-3m", "property": "Bader charges", "method": {"name": "r²SCAN+rVV10, with Bader's analysis of the density", "program": "our DFT code", "known_error": "In our tests on over 100 crystals, our DFT code's and VASP's mean charges of an element differed by 0.01 e in the median, and by about 0.3 e at most, in perchlorates, where our DFT code's match a calculation with all the electrons."}, "notes": ["A Bader charge is not an oxidation state: in a salt it's usually smaller, and in an alloy it also counts how the atoms share the space.", "Our own script averages the atoms' charges, and gives any maximum of the density on a bond between two like atoms of a non-metal or metalloid to those atoms.", "Electrons between the atoms, as in an electride, count as an atom's unless the density has a maximum there.", "The values leave out spin–orbit coupling."], "structure": {"cell": {"a": 3.172}, "sites": [["Te", "1a", 0, 0, 0]], "relaxed_in": "r²SCAN+rVV10", "starting_structure": "a calculated one from the Alexandria database"}, "values": {"mean_charges_e": {"Te": 0.0}, "mean_basin_volumes_Å3": {"Te": 31.9}}, "ground_state": {"method": "r²SCAN+rVV10", "program": "our DFT code", "energy_above_hull_meV_per_atom": 67, "magnetic_order": "none"}, "notes_on_the_results": {"notes": ["The remaining notes are on the crystal's structure and ground state.", "The crystal lies 67 meV per atom above another structure of this formula, a measured one (COD 9008580) in space group P3_221, whose strongest bonds, judged by their lengths, form chains."]}, "run_times": {"this_property": ["Our DFT code, r²SCAN+rVV10 single point with Bader charges (1 atom, 6,912 k-points): 4 s on 4 vCPUs (AMD EPYC)."]}}